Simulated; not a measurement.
{"molecule": "MoCl3(OMe)", "what": "The cross section and rate for the ionisation of trichloro(methoxo)molybdenum by electrons, with its polarisability, in the gas", "formula": "CH3Cl3MoO", "ligands": {"OMe": "methoxo"}, "about": "Each species is calculated as one molecule in vacuum, in its lowest form found. Molecules are chosen to fill series, and some have never been made.", "series": ["The ions of MCl3(OMe), in the gas", "The ions of MoCl3X, in the gas", "The ions of MoClₙ(OMe), in the gas", "The ions of MoCl₄₋ₙ(OMe)ₙ, in the gas"], "method": {"structure": "The lowest form found of the neutral, a triplet, from starts that the learned potential OrbMol-v2 proposed. It was relaxed in ωB97X-D3(BJ), in PySCF.", "cross_section": "The binary-encounter-Bethe (BEB) model of Kim and Rudd (Phys. Rev. A 50, 3954), a formula with no fitted constant, on the binding and kinetic energies of Hartree–Fock orbitals from PySCF 2.15.1. Those are in def2-TZVP. The level with the largest share (86%) of the orbital that ωB97X-D3(BJ)'s ion lacks is moved to ωB97M-V's vertical ionisation energy, as is any that lies above that, and the others keep Hartree–Fock's energies, which are often too deep. The rates depend strongly on those levels, so they're rougher than the peak. It's the total over all the ions that a collision gives, but leaves out excitation followed by autoionisation. Orbitals of like energies are listed together. Atoms beyond Ne have that basis uncontracted, and SBKJC core potentials, after Huo and Kim (Chem. Phys. Lett. 319, 576). Ionisation from those cores is left out.", "on_G₀W₀'s_levels": "The same sum, on ωB97X-D3(BJ)'s orbitals in that basis, with their binding energies from PySCF's G₀W₀ (density-fitted, by analytic continuation), and with no level moved. Each estimates a band of the photoelectron spectrum, without spin–orbit coupling, though beyond about 20 eV a real band often breaks up into satellites. Levels that DFT puts deeper than 40 eV only keep DFT's energies, and are marked so. A level's make-up is Löwdin's, in the free atoms' orbitals. Each spin has levels of its own, which only roughly stand for the ion's multiplets.", "dipole_and_polarisability": "ωB97M-V without its VV10 term, in PySCF, with all electrons in x2c-TZVPPall and diffuse functions. The polarisability is the electronic part alone, from the dipole in small static fields."}, "checks_against_measurements": ["On 1 measured peak cross section of a transition metal's compound, BEB on Hartree–Fock's levels is off by 0.30 Å² (2.0%), but that is too few to judge. BEB on G₀W₀'s levels is off by 9.7%.", "The rates, and the cross sections away from the peak, aren't checked.", "On 23 measured first photoelectron bands of transition metals' compounds (mostly closed shells), G₀W₀ is off by a mean of 0.25 eV (2.6%) and at most 0.7 eV, which passes the limit of 5% that was set beforehand. Their deeper levels aren't checked.", "On 16 measured polarisabilities (of hydrides, halides, three metallocenes and OsO4), ωB97M-V is off by a mean of 0.31 Å³ (3.6%), which passes the limit of 6% that was set beforehand, as do its trends. It had no case like this one, so this counts as unchecked."], "vertical_ionisation_energy_eV": {"ωB97M-V": 8.59, "PBE0-D3(BJ)": 8.38, "r²SCAN-D4": 8.07, "B2GP-PLYP-D3(BJ)": 8.11, "CCSD(T)": 8.31}, "Hartree–Fock_orbitals_[binding_eV,kinetic_eV,electrons]": [[11.0, 47.0, 1, "moved to the ionisation energy"], [11.2, 46.4, 1], [12.2, 24.3, 1], [12.6, 24.4, 2], [12.8, 30.1, 2], [13.0, 27.1, 1], [13.3, 29.9, 2], [13.5, 22.6, 1], [13.5, 30.7, 1], [13.6, 34.0, 1], [14.0, 30.4, 2], [14.1, 33.5, 1], [14.7, 32.3, 3], [14.8, 25.9, 1], [14.9, 31.1, 2], [15.7, 39.4, 1], [16.4, 39.5, 1], [17.8, 44.4, 1], [18.2, 37.6, 2], [18.5, 47.6, 2], [18.6, 41.4, 1], [26.0, 44.0, 2], [29.5, 15.9, 6], [37.1, 72.6, 2], [51.9, 50.5, 2], [52.8, 50.1, 1], [56.1, 50.1, 3], [84.1, 33.2, 1], [87.1, 32.9, 1], [307.7, 436.0, 2], [560.8, 794.4, 2]], "BEB_cross_section_Å²": {"10 eV": 0.105, "12 eV": 0.287, "15 eV": 1.58, "20 eV": 5.39, "30 eV": 10.9, "50 eV": 15.6, "70 eV": 16.7, "100 eV": 16.5, "200 eV": 13.2, "500 eV": 7.84, "1000 eV": 4.77}, "its_peak": {"eV": 78, "Å²": 16.8}, "BEB_rate_coefficient_for_Maxwellian_electrons_m³_per_s": {"kT = 2 eV": {"value": 2.7e-16, "with_the_methods'_highest_and_lowest_ionisation_energies": [2.7e-16, 3.2e-16]}, "kT = 3 eV": {"value": 2.5e-15, "with_the_methods'_highest_and_lowest_ionisation_energies": [2.5e-15, 2.7e-15]}, "kT = 5 eV": {"value": 1.9e-14, "with_the_methods'_highest_and_lowest_ionisation_energies": [1.9e-14, 1.9e-14]}, "kT = 10 eV": {"value": 1.1e-13, "with_the_methods'_highest_and_lowest_ionisation_energies": [1.1e-13, 1.1e-13]}}, "on_G₀W₀'s_levels": {"G₀W₀_levels_[binding_eV,kinetic_eV,electrons,make-up]": [[8.7, 53.1, 2, "50% Mo 4d, 40% Cl 3p"], [11.3, 24.9, 1, "98% Cl 3p"], [11.6, 25.9, 2, "95% Cl 3p"], [11.7, 34.4, 2, "70% Cl 3p, 22% O 2p"], [11.9, 29.3, 1, "85% Cl 3p"], [12.0, 36.2, 1, "58% Cl 3p, 25% O 2p"], [12.3, 32.4, 3, "68% Cl 3p"], [12.4, 23.6, 1, "87% Cl 3p"], [12.8, 26.7, 1, "69% Cl 3p, 21% Mo 4d"], [12.8, 30.5, 2, "68% Cl 3p"], [13.2, 28.9, 1, "66% Cl 3p, 23% Mo 4d"], [13.4, 32.8, 2, "56% Cl 3p, 21% Mo 4d"], [13.6, 28.1, 2, "73% Cl 3p"], [13.6, 33.1, 1, "45% Mo 4d, 42% Cl 3p"], [13.6, 34.0, 2, "51% Cl 3p, 26% Mo 4d"], [16.4, 41.0, 2, "37% O 2p, 34% C 2p"], [16.5, 35.9, 2, "42% C 2p, 30% O 2p"], [16.9, 48.8, 2, "44% O 2p, 28% C 2p"], [23.1, 46.4, 2, "37% C 2s, 30% H 1s"], [24.7, 16.0, 6, "91% Cl 3s"], [31.4, 73.0, 2, "66% O 2s"], [46.8, 50.2, 2, "98% Mo 4p", "DFT's"], [47.4, 49.9, 1, "96% Mo 4p", "DFT's"], [48.6, 50.0, 3, "97% Mo 4p", "DFT's"], [74.9, 33.2, 2, "98% Mo 4s", "DFT's"], [281.7, 435.6, 2, "99% C 1s", "DFT's"], [524.6, 793.8, 2, "100% O 1s", "DFT's"]], "BEB_cross_section_Å²": {"10 eV": 0.17, "12 eV": 0.55, "15 eV": 2.98, "20 eV": 7.63, "30 eV": 13.9, "50 eV": 18.9, "70 eV": 19.9, "100 eV": 19.3, "200 eV": 15.3, "500 eV": 8.94, "1000 eV": 5.41}, "its_peak": {"eV": 73, "Å²": 19.9}, "BEB_rate_coefficient_for_Maxwellian_electrons_m³_per_s": {"kT = 2 eV": 4.7e-16, "kT = 3 eV": 4e-15, "kT = 5 eV": 2.7e-14, "kT = 10 eV": 1.4e-13}, "agreement": "Its first level, at 8.65 eV, is 1% above ωB97M-V's vertical ionisation energy without its spin–orbit shift. Its peak is 19% above that on Hartree–Fock's levels, and its rate at kT = 3 eV is 59% above theirs."}, "in_ωB97M-V": {"dipole_moment_D": 3.31, "mean_polarisability_Å³": 15.5}, "atoms_in_ωB97X-D3(BJ)_Å": "Mo 0.000 0.000 0.000; Cl 0.228 -1.866 -1.229; Cl -1.797 0.982 -0.944; Cl -0.668 -0.268 2.128; C 1.518 2.454 -0.771; O 1.395 1.160 -0.180; H 2.251 2.395 -1.577; H 0.557 2.788 -1.165; H 1.867 3.147 -0.004", "run_times": ["ωB97X-D3(BJ) relaxations of a neutral species, with its vibrations, and its single points in four functionals and with spin–orbit coupling, and its ions at that structure, its Hartree–Fock orbitals and its dipole in small fields, in PySCF (9 atoms): 1,526 s on 8 vCPUs (Intel Xeon).", "ωB97X-D3(BJ) single points of a neutral and its cation, with the neutral's Hartree–Fock orbitals and G0W0 levels, in PySCF (9 atoms): 157 s on 4 vCPUs (Intel Xeon)."]}